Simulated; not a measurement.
{"formula": "Hf2Cu", "space_group": "I4/mmm", "property": "relaxed structure and ground state", "method": {"name": "r²SCANh", "program": "dft", "in_general": "The crystal is relaxed with density functional theory in a plane-wave PAW code, using r²SCANh, a hybrid of r²SCAN with a tenth of exact exchange, with spin. DFT starts from a learned potential's guess (PET-MAD or PET-OMat) where that lies near the starting structure, and from the starting structure too where the guess goes far. A few collinear magnetic orders are tried wherever a moment survives, and the relaxation keeps the starting symmetry unless such an order lowers it. All this is at 0 K, for perfectly ordered crystals, without zero-point energy, spin–orbit coupling, a Hubbard U or long-range dispersion forces. Here r²SCAN relaxes each crystal first and searches its magnetic orders. r²SCANh then relaxes it again on a coarser k-mesh, and its energy is corrected to the usual mesh by the change that r²SCAN shows between the two. That leaves an error of about 2 meV per atom in an insulator, and up to 20 in a metal. Where both functionals give a crystal no moments and a gap of over 0.15 eV, and r²SCAN shows that the coarser mesh displaces its structure, that is corrected in the same way."}, "notes": ["r²SCANh began from r²SCAN's result, and ran on a coarser k-mesh. Its energy is corrected to the usual mesh by the change that r²SCAN shows between the two, which in a metal leaves it uncertain by 5 to 20 meV per atom."], "structure": {"cell": {"a": 3.157, "c": 11.226}, "sites": [["Hf", "4e", 0, 0, 0.3433], ["Cu", "2a", 0, 0, 0]], "relaxed_in": "r²SCANh", "starting_structure": "a measured one from the Crystallography Open Database", "before_relaxation": {"space_group": "I4/mmm", "cell": {"a": 3.17, "c": 11.133}, "sites": [["Hf", "4e", 0, 0, 0.34], ["Cu", "2a", 0, 0, 0]]}}, "values": {"volume_Å3_per_atom": 18.65, "density_g_per_cm3": 12.48, "formation_energy_eV_per_atom": -0.149, "band_gap_eV": 0.0, "magnetic_order": "none"}, "measured": ["Measured at an unlisted temperature: a = 3.170 Å and c = 11.133 Å (Transactions of the Metallurgical Society of AIME 224, 195, 1962; COD 1524980). The relaxed volume is the same. In the measured cell, the relaxed fractional coordinates put every atom within 0.04 Å of its measured place."], "notes_on_the_results": {"notes": ["Relaxed Hf₂Cu: space group I4/mmm, 3 atoms in the primitive cell, 18.65 Å³ per atom, 12.48 g/cm³", "Neighbours: Hf has 4 Cu at 2.84 Å and 9 Hf (4 at 3.06, 4 at 3.16 and 1 at 3.52 Å). Cu has 8 Hf at 2.84 Å and 4 Cu at 3.16 Å [distorted cuboctahedron].", "Formation energy: −0.149 eV per atom, from hcp Hf (space group P6_3/mmc) and fcc Cu (space group Fm-3m).", "Magnetism: no moments. No lower state with moments came from a search in r²SCAN.", "r²SCAN had relaxed the crystal to 18.53 Å³ per atom.", "Band gap (r²SCANh): none, so it is a metal."]}, "run_times": {"this_calculation": ["r²SCAN single point, 6 runs (3 atoms): from 3 s (576 k-points, light settings) to 12 s (576 k-points, spin-polarised, light settings) on 4 vCPUs, summing to 44 s.", "r²SCAN relaxation (3 atoms, 800 k-points, 6 steps): 18 s on 4 vCPUs (AMD EPYC).", "r²SCAN relaxation (3 atoms, 3,888 k-points, 5 steps): 20 s on 16 vCPUs (AMD EPYC).", "r²SCANh relaxation (3 atoms, 512 k-points, 5 steps): 3.1 h on 16 vCPUs (AMD EPYC).", "Together these used 50 vCPU-hours."]}}